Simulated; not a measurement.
{"formula": "La3MoO6", "space_group": "R-3", "property": "surface energy and band edges", "of": {"face": "(1 1 -2 0)", "terminations": ["O, with La at 0.58 Å beneath it as cut", "O, with La at 0.17 Å and O at 0.53 Å beneath it as cut"]}, "method": {"name": "r²SCAN+U (U = 2.7 eV on Mo) on a slab, with HSE06 for the band edges that are marked so", "program": "dft"}, "notes": ["The cut parts a slightly buckled plane of atoms, and a face that ends in the whole plane can have very different values.", "The cut breaks 13.8 La–O (2.43 to 2.47 Å) and 1.5 Mo–O (2.20 Å) bonds per nm², for the two new faces together.", "The slab's two sides differ, so its energy and stress are their means, and any pair of numbers is in the order of the terminations.", "With a U, the d or f electrons at a face may have several states, and no other was sought.", "The slab is bare and stoichiometric. A learned potential (PET-OMat) chose its cut and starting positions, from which r²SCAN+U relaxed it, with its middle held.", "The remaining notes are on the crystal's structure and ground state.", "The gap in r²SCAN+U may be too narrow, but a U on Mo or W can also open a gap in a crystal that is really a metal.", "r²SCAN+U can choose the wrong magnetic order, or give one to a crystal that really has none."], "caution": "Some of these results are doubtful; see the notes after them.", "values": {"mean_surface_energy_J_per_m2": null, "ionisation_energy_eV": null, "electron_affinity_eV": null}, "structure": {"cell": {"a": 10.1, "c": 11.221}, "sites": [["La", "18f", 0.0417, 0.2668, 0.2], ["Mo", "3a", 0, 0, 0], ["Mo", "3b", 0, 0, 0.5], ["O", "18f", 0.0279, 0.1851, 0.888], ["O", "18f", 0.0325, 0.2049, 0.405]], "relaxed_in": "r²SCAN+U (U = 2.7 eV on Mo)", "starting_structure": "a calculated one from the Alexandria database", "slab": {"atoms": 120, "thickness_A": 30.3, "surface_cell": {"a": 6.93, "b": 9.48, "gamma": 95.3}}}, "ground_state": {"method": "r²SCAN+U", "program": "dft", "energy_above_hull_meV_per_atom": 45, "magnetic_order": "antiferromagnetic", "kind_of_order_is_decided_in_this_method": false}, "notes_on_the_results": {"notes": ["The slab, or the cell that it's set against, may not have kept the crystal's state of spins and orbitals, since the slab has under a quarter of that cell's gap. So its figures are unreliable, and none is given as a value.", "The remaining notes are on the crystal's structure and ground state.", "The magnetic order is undecided, since the lowest states are too close to rank with confidence."], "on_the_method": {"known_error": "None applies, since it gives no value."}}, "run_times": {"this_property": ["The learned potential PET-OMat, first guess at the structure, which DFT may not use (40 atoms): 13 s on 4 vCPUs (AMD EPYC).", "The learned potential PET-OMat, screening and relaxations of candidate slabs, 4 runs: from 78 s (at most 96 atoms, 1 face) to 11 min (at most 200 atoms, 9 faces) on 16 vCPUs (AMD EPYC), summing to 19 min.", "r²SCAN+U relaxation in a fixed cell, 4 runs (spin-polarised, cell with vacuum): from 2.7 min (80 atoms, 4 k-points, 8 steps) to 9.1 min (80 atoms, 6 k-points, 6 steps) on 16 vCPUs (AMD EPYC), summing to 27 min.", "r²SCAN+U relaxation in a fixed cell, 2 runs (spin-polarised, cell with vacuum): 7.5 min (200 atoms, 3 k-points, 6 steps) and 12 min (120 atoms, 12 k-points, 8 steps) on 32 vCPUs (AMD EPYC).", "r²SCAN+U single point, 15 runs (spin-polarised): from 25 s (40 atoms, 24 k-points) to 12 min (120 atoms, 15 k-points, cell with vacuum) on 16 vCPUs, summing to 66 min.", "r²SCAN+U single point (40 atoms, 18 k-points, spin-polarised): 25 s on 4 vCPUs (Intel Xeon 6975P-C).", "r²SCAN+U single point, 2 runs (120 atoms, 36 k-points, spin-polarised, cell with vacuum): 11 to 17 min each on 32 vCPUs.", "r²SCAN+U single point (40 atoms, 60 k-points, spin-polarised): 4 s on one H100 GPU.", "r²SCAN+U single point with band energies, 4 runs (spin-polarised): from 16 s (40 atoms, 12 k-points, bands at 1 k-point) to 21 min (120 atoms, 15 k-points, bands at 17 k-points, cell with vacuum) on 16 vCPUs (AMD EPYC), summing to 50 min.", "HSE06 single point with band energies (40 atoms, 12 k-points, bands at 4 k-points, spin-polarised): 77 s on 32 vCPUs (AMD EPYC).", "PBEsol+U single point (40 atoms, 6 k-points, spin-polarised): 12 s on 4 vCPUs (Intel Xeon 6975P-C).", "HSE06 single point, 3 runs (spin-polarised): from 11 min (40 atoms, 12 k-points) to 2.7 h (80 atoms, 6 k-points, cell with vacuum) on 32 vCPUs, summing to 5.0 h.", "HSE06 single point, with its SCF unconverged, 2 runs (80 atoms, 4 k-points, spin-polarised, cell with vacuum): 36 min to 1.9 h each on 32 vCPUs (AMD EPYC).", "Together these used 309 vCPU-hours and 4 s of an H100.", "These runs were for 5 cuts of its faces together."]}}